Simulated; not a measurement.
{"formula": "Ba2NdRuO6", "space_group": "Fm-3m", "property": "electric field gradients and quadrupole couplings", "method": {"name": "r²SCAN", "program": "our DFT code", "known_error": "In our tests on 74 crystals, none a known magnet or with a U, 83 quadrupole couplings lay typically 10% from the measured ones, but small ones can be far off, and in four salts with nearly degenerate d orbitals Fe's Mössbauer splittings were mostly 1.6 to 3 times too large."}, "notes": ["The gradients are for atoms at rest. Vzz is the tensor's principal value of largest size. A coupling is the size of eQVzz/h, for the isotope's tabulated quadrupole moment Q (Stone, IAEA, INDC(NDS)-0833, 2021).", "The gradients are those of the magnetic state, whose order, uneven filling of the orbitals or slight distortion can give a site a gradient or an asymmetry that the structure's symmetry forbids. Where it makes a site's atoms differ, the largest is given. An NQR line leaves out the hyperfine field of that order, which would split it.", "Any hyperfine field from the 4f moments of Nd is left out.", "The remaining notes are on the crystal's structure and ground state.", "Nd is calculated as trivalent, with its 4f electrons held in the core, so their moment and levels are left out. Its PAW file is pslibrary's, regenerated with an added f projector that was set by agreement with VASP.", "r²SCAN can choose the wrong magnetic order, or give one to a crystal that really has none."], "caution": "The crystal's structure or ground state is in some doubt; see the notes after the results.", "structure": {"cell": {"a": 8.516}, "sites": [["Ba", "8c", 0.25, 0.25, 0.25], ["Nd", "4a", 0, 0, 0], ["Ru", "4b", 0.5, 0.5, 0.5], ["O", "24e", 0.2708, 0, 0]], "relaxed_in": "r²SCAN", "starting_structure": "a calculated one from the Materials Project"}, "values": {"sites": {"Ba": {"Vzz_1e21_V_per_m2": 0.163, "asymmetry": 0.0, "isotope": "137Ba", "quadrupole_coupling_size_MHz": 0.932, "highest_NQR_line_MHz": 0.466}, "Nd": {"Vzz_1e21_V_per_m2": null}, "Ru": {"Vzz_1e21_V_per_m2": 0.026, "asymmetry": 0.0, "isotope": "101Ru", "quadrupole_coupling_size_MHz": 0.285, "highest_NQR_line_MHz": 0.085}, "O": {"Vzz_1e21_V_per_m2": 4.44, "asymmetry": 0.04, "Vzz_axis": "along ⟨100⟩ (towards a neighbouring Ru)", "isotope": "17O", "quadrupole_coupling_size_MHz": 2.75, "highest_NQR_line_MHz": 0.825}}}, "ground_state": {"method": "r²SCAN", "program": "our DFT code", "energy_above_hull_meV_per_atom": 0, "magnetic_order_without_4f_moments": "antiferromagnetic"}, "notes_on_the_results": {"notes": ["In 10²¹ V/m², Vzz comes out as −0.01 (asymmetry 0.00) at Nd. That isn't given as a value, since the 4f electrons are frozen as a round shell, which leaves out their own gradient.", "Among the atoms of O, Vzz lies along 3 different directions.", "By Löwdin's projections, O's p orbital along the axis of Vzz holds 1.56 electrons, and the two across it 1.69 each on average. These counts move charge from anions to cations, so they compare only between sites with like neighbours, and to about 0.03 electron. In our tests an imbalance of under 0.2 electron followed the gradient poorly.", "The remaining notes are on the crystal's structure and ground state.", "Without a U, the gap in r²SCAN of a compound with moments on an open d shell can be several times too narrow.", "The ground state leaves out spin–orbit coupling, which is strong on Ru, and can change or remove the moments, and with them the order and any gap."]}, "run_times": {"this_property": ["Our DFT code, r²SCAN single point with electric field gradients (20 atoms, 108 k-points, spin-polarised): 47 s on 4 vCPUs (AMD EPYC).", "Our DFT code, r²SCAN single point (20 atoms, 108 k-points, spin-polarised): 65 s on 4 vCPUs (AMD EPYC).", "Together these used 7.5 vCPU-minutes."]}}